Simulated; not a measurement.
{"formula": "Mg3Mn2Si4O14", "space_group": "C2/c", "property": "electric field gradients and quadrupole couplings", "method": {"name": "r²SCAN+U (U = 1.7 eV on Mn)", "program": "dft", "known_error": "In our tests on 74 crystals, none a known magnet or with a U, 83 quadrupole couplings lay typically 10% from the measured ones, but small ones can be far off, and in four salts with nearly degenerate d orbitals Fe's Mössbauer splittings were mostly 1.6 to 3 times too large."}, "notes": ["The gradients are for atoms at rest. Vzz is the tensor's principal value of largest size. A coupling is the size of eQVzz/h, for the isotope's tabulated quadrupole moment Q (Stone, IAEA, INDC(NDS)-0833, 2021). A site's number counts its element's sites in the structure's order.", "The gradients are those of the magnetic state, whose order, uneven filling of the orbitals or slight distortion can give a site a gradient or an asymmetry that the structure's symmetry forbids. Where it makes a site's atoms differ, the largest is given. An NQR line leaves out the hyperfine field of that order, which would split it.", "The remaining notes are on the crystal's structure and ground state.", "In our tests on oxides, the gap in r²SCAN with a U missed measured ones by 0.5 eV on average, and was about as often too wide as too narrow.", "r²SCAN+U can choose the wrong magnetic order, or give one to a crystal that really has none."], "caution": "Some of these results are doubtful; see the notes after them.", "structure": {"cell": {"a": 16.898, "b": 7.555, "c": 9.869, "beta": 124.35}, "sites": [["Mg", "4e", 0, 0.3918, 0.25], ["Mg", "8f", 0.1667, 0.0942, 0.3855], ["Mn", "4a", 0, 0, 0], ["Mn", "4e", 0, 0.7881, 0.25], ["Si", "8f", 0.1182, 0.3683, 0.1045], ["Si", "8f", 0.1847, 0.2638, 0.7032], ["O", "8f", 0.0467, 0.4102, 0.9107], ["O", "8f", 0.0707, 0.0409, 0.912], ["O", "8f", 0.0709, 0.2445, 0.1773], ["O", "8f", 0.1119, 0.1151, 0.6932], ["O", "8f", 0.1514, 0.4582, 0.7244], ["O", "8f", 0.1989, 0.2781, 0.5563], ["O", "8f", 0.2135, 0.2839, 0.1268]], "relaxed_in": "r²SCAN+U (U = 1.7 eV on Mn)", "starting_structure": "a calculated one from the Materials Project"}, "values": {"sites": {"Mg1": {"Vzz_1e21_V_per_m2": 2.39, "asymmetry": 0.19, "isotope": "25Mg", "quadrupole_coupling_size_MHz": 11.5, "highest_NQR_line_MHz": 3.43}, "Mg2": {"Vzz_1e21_V_per_m2": 2.07, "asymmetry": 0.71, "isotope": "25Mg", "quadrupole_coupling_size_MHz": 9.94, "highest_NQR_line_MHz": 2.76}, "Mn1": {"Vzz_1e21_V_per_m2": -4.17, "asymmetry": 0.53, "Vzz_axis": "towards a neighbouring O", "isotope": "55Mn", "quadrupole_coupling_size_MHz": 33.3, "highest_NQR_line_MHz": 9.52}, "Mn2": {"Vzz_1e21_V_per_m2": 3.31, "asymmetry": 0.42, "Vzz_axis": "along a", "isotope": "55Mn", "quadrupole_coupling_size_MHz": 26.4, "highest_NQR_line_MHz": 7.67}, "Si1": {"Vzz_1e21_V_per_m2": 1.91, "asymmetry": 0.88}, "Si2": {"Vzz_1e21_V_per_m2": -2.22, "asymmetry": 0.36}, "O1": {"Vzz_1e21_V_per_m2": -6.15, "asymmetry": 0.83, "isotope": "17O", "quadrupole_coupling_size_MHz": 3.81, "highest_NQR_line_MHz": 1.03}, "O2": {"Vzz_1e21_V_per_m2": -7.44, "asymmetry": 0.26, "isotope": "17O", "quadrupole_coupling_size_MHz": 4.61, "highest_NQR_line_MHz": 1.36}, "O3": {"Vzz_1e21_V_per_m2": 4.34, "asymmetry": 0.14, "isotope": "17O", "quadrupole_coupling_size_MHz": 2.69, "highest_NQR_line_MHz": 0.803}, "O4": {"Vzz_1e21_V_per_m2": 4.61, "asymmetry": 0.68, "isotope": "17O", "quadrupole_coupling_size_MHz": 2.86, "highest_NQR_line_MHz": 0.797}, "O5": {"Vzz_1e21_V_per_m2": 7.47, "asymmetry": 0.43, "isotope": "17O", "quadrupole_coupling_size_MHz": 4.62, "highest_NQR_line_MHz": 1.34}, "O6": {"Vzz_1e21_V_per_m2": -3.69, "asymmetry": 0.8, "isotope": "17O", "quadrupole_coupling_size_MHz": 2.28, "highest_NQR_line_MHz": 0.624}, "O7": {"Vzz_1e21_V_per_m2": 7.24, "asymmetry": 0.39, "isotope": "17O", "quadrupole_coupling_size_MHz": 4.48, "highest_NQR_line_MHz": 1.31}}}, "ground_state": {"method": "r²SCAN+U", "program": "dft", "energy_above_hull_meV_per_atom": 76, "magnetic_order": "ferromagnetic", "kind_of_order_is_decided_in_this_method": false}, "notes_on_the_results": {"notes": ["By Löwdin's projections, Mn1's d orbitals hold 5.02 electrons, and dxy + dx²−y² − (dxz + dyz)/2 − dz² is +0.25, with z along the axis of Vzz; Mn2's d orbitals hold 5.03 electrons, and dxy + dx²−y² − (dxz + dyz)/2 − dz² is −0.32, with z along the axis of Vzz. These counts move charge from anions to cations, so they compare only between sites with like neighbours, and to about 0.03 electron. A positive imbalance makes Vzz more positive, but uneven p orbitals, which aren't counted, often outweigh it.", "Where the asymmetry is near 1, Vzz's sign and axis say little.", "The remaining notes are on the crystal's structure and ground state.", "The magnetic order is undecided, since the lowest states are too close to rank with confidence.", "The gap depends on the order: in r²SCAN+U and on the same k-points, another state, with opposed spins and no net moment, has a gap that is 0.05 eV wider.", "The electrons with a U may settle in several states, and this is the lowest that a search found in this cell."]}, "run_times": {"this_property": ["r²SCAN+U single point with electric field gradients (46 atoms, 128 k-points, spin-polarised): 1.8 min on 16 vCPUs (AMD EPYC).", "r²SCAN+U single point (46 atoms, 128 k-points, spin-polarised): 2.3 min on 16 vCPUs (AMD EPYC).", "Together these used 66 vCPU-minutes."]}}